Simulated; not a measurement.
{"formula": "InPuCl5", "space_group": "P1", "property": "Bader charges", "method": {"name": "r²SCAN+U (U = 1 eV on Pu), with Bader's analysis of the density", "program": "our DFT code", "known_error": "In our tests on over 100 crystals, our DFT code's and VASP's mean charges of an element differed by 0.01 e in the median, and by about 0.3 e at most, in perchlorates, where our DFT code's match a calculation with all the electrons."}, "notes": ["Sites are numbered by element in the order of the structure's list, and are given only where an element's atoms differ by 0.05 e or more.", "A Bader charge is not an oxidation state: in a salt it's usually smaller, and in an alloy it also counts how the atoms share the space.", "Our own script averages the atoms' charges, and gives any maximum of the density on a bond between two like atoms of a non-metal or metalloid to those atoms.", "The values leave out spin–orbit coupling.", "The remaining notes are on the crystal's structure and ground state.", "An order of f orbitals can distort a crystal far more here than it really does.", "With spin–orbit coupling a gap in r²SCAN+U is usually too narrow, so it needn't be nearer the real one than the gap without.", "r²SCAN+U can choose the wrong magnetic order, or give one to a crystal that really has none."], "caution": "The crystal's structure or ground state is in some doubt; see the notes after the results.", "structure": {"cell": {"a": 5.457, "b": 8.385, "c": 10.079, "alpha": 68.38, "beta": 76.52, "gamma": 76.37}, "sites": [["In", "1a", 0, 0, 0], ["In", "1a", 0.0019, 0.926, 0.48], ["Pu", "1a", 0.445, 0.4445, 0.2947], ["Pu", "1a", 0.4466, 0.482, 0.7922], ["Cl", "1a", 0.066, 0.788, 0.74], ["Cl", "1a", 0.1903, 0.1584, 0.4844], ["Cl", "1a", 0.2922, 0.7868, 0.3117], ["Cl", "1a", 0.4312, 0.1756, 0.0072], ["Cl", "1a", 0.485, 0.6148, 0.0004], ["Cl", "1a", 0.5492, 0.3474, 0.5722], ["Cl", "1a", 0.659, 0.7558, 0.5475], ["Cl", "1a", 0.7801, 0.1386, 0.2706], ["Cl", "1a", 0.9266, 0.5406, 0.239], ["Cl", "1a", 0.9681, 0.3749, 0.7995]], "relaxed_in": "r²SCAN+U (U = 1 eV on Pu)", "starting_structure": "a guess, made by putting other elements into a known structure and scaling its cell"}, "values": {"mean_charges_e": {"In": 1.29, "Pu": 2.1, "Cl": -0.68}, "charges_of_unlike_sites_e": {"In1": 0.84, "In2": 1.74, "Cl1": -0.65, "Cl2": -0.62, "Cl3": -0.65, "Cl4": -0.72, "Cl5": -0.71, "Cl6": -0.7, "Cl7": -0.64, "Cl8": -0.66, "Cl9": -0.72, "Cl10": -0.72}, "mean_basin_volumes_Å3": {"In": 24.4, "Pu": 20.7, "Cl": 31.0}}, "ground_state": {"method": "r²SCAN+U", "program": "our DFT code", "energy_above_hull_meV_per_atom": 91, "magnetic_order": "antiferromagnetic", "kind_of_order_is_decided_in_this_method": false}, "notes_on_the_results": {"notes": ["The basins leave out 3% of the cell, where the density is under 0.001 electrons per bohr³.", "The remaining notes are on the crystal's structure and ground state.", "The crystal's relaxation began in space group C2/c with 14 atoms in the primitive cell, and didn't keep that symmetry.", "The ground state's moments on plutonium are the spins alone, without the orbital moments that spin–orbit coupling brings. The real moments on plutonium, and their order, may be quite different, or they may vanish.", "The magnetic order is undecided, since a start with parallel spins from this structure ends lower.", "Against the structure on which the magnetic orders were first compared, the lowest one's relaxation strains the crystal by up to 28.1% and shifts atoms by up to 1.93 Å.", "Relaxed from the crystal's structure, a start with parallel spins ends as low or lower, so the magnetic order is in doubt."]}, "run_times": {"this_property": ["Our DFT code, r²SCAN+U single point with Bader charges (28 atoms, 56 k-points, spin-polarised): 6.9 min on 16 vCPUs (Intel Xeon)."]}}